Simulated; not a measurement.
{"formula": "Mg2SiSe4", "space_group": "Pnma", "property": "point defect", "of": {"defect": "Si on Mg's site", "site": ["Mg", "4a", 0, 0, 0]}, "method": {"name": "DD-RSH-CAM supercell at one k-point, with the atoms held where r²SCAN left them after a search in PBEsol, and corrected for its size", "program": "VASP 6.6.1, with our DFT code for the band gap and the permittivities, and pydefect 0.10.1 for the correction", "known_error": "This sort of defect wasn't checked systematically, but donors' levels deeper than 0.1 eV were 0.4 eV from measured ones on average, and anion vacancies' 0.2 eV."}, "notes": ["Only the nearest neighbours are listed, so longer bonds may be left out.", "The remaining notes are on the crystal's structure and ground state.", "The gap in r²SCAN is typically 20 to 30% too narrow, by our tests."], "caution": "Some of these results are doubtful; see the notes after them.", "values": {"host_band_gap_eV": 3.57, "stable_charges": [2, 1, 0], "transition_levels": [{"charges": "+2/+1", "above_valence_band_eV": 1.3, "below_conduction_band_eV": 2.27}, {"charges": "+1/0", "above_valence_band_eV": 1.51, "below_conduction_band_eV": 2.06}]}, "structure": {"cell": {"a": 13.405, "b": 7.831, "c": 6.254}, "sites": [["Mg", "4a", 0, 0, 0], ["Mg", "4c", 0.2318, 0.25, 0.4939], ["Si", "4c", 0.4111, 0.25, 0.9045], ["Se", "4c", 0.0677, 0.25, 0.7431], ["Se", "4c", 0.4076, 0.25, 0.2646], ["Se", "8d", 0.1673, 0.5212, 0.2491]], "relaxed_in": "r²SCAN", "starting_structure": "a calculated one from the Materials Project"}, "ground_state": {"method": "r²SCAN", "program": "our DFT code", "energy_above_hull_meV_per_atom": 0, "magnetic_order": "none"}, "notes_on_the_results": {"notes": ["Charges from +2 to −2 were calculated, in a supercell of 56 atoms whose images lie 10.0 Å apart. There, at one mean-value k-point, away from Γ, VASP relaxed 18 defect structures with PBEsol, and then, with r²SCAN, the best at each charge that the defect held. A relaxation stops, often at its first step in the second functional, once it is predicted to gain under 4 meV more in the first or 8 meV in the second, and that gain is counted. One that runs out of steps may have up to 50 meV left. The size correction (after Kumagai and Oba) uses a static permittivity of 9.4 to 10.7 by axis. Of two sites it is on the one that is lowest at a charge of +2, by 0.36 eV in PBEsol. Its other charges were started only there, and on another site its levels may differ.", "VASP then ran DD-RSH-CAM on five of the defect's structures and on the perfect cell, with the atoms held. Those are the states that were stable in r²SCAN or might become so, and the hybrid hasn't tested any other charge. The valence-band top is the perfect cell's highest level, moved by r²SCAN's step from its k-point to the true top, and the gap of 3.6 eV is DD-RSH-CAM's by our DFT code. DD-RSH-CAM's share of exact exchange falls from 100% at short range to 18% at long range, which is the inverse of the crystal's electronic permittivity, and is half way between at 0.4 Å.", "As the Fermi level rises through the gap, the defect's charge goes from +2 to +1, then 0. (+2/+1) lies 1.30 eV above the valence-band top and 2.27 eV below the conduction-band bottom. (+1/0) lies 1.51 eV above the valence-band top and 2.06 eV below the conduction-band bottom. No negative state was found to be stable in the gap (though the crossing (0/−2) lies only 0.05 eV inside the conduction band).", "Counting from the valence-band top, the study from r²SCAN's energies, in HSE06's gap of 3.1 eV, has (+2/+1) at 0.95 eV; (+1/0) at 1.30 eV. That puts (+2/+1) 2.12 eV and (+1/0) 1.76 eV below HSE06's conduction-band bottom.", "At a charge of +2, it has 6 Se at 2.51 to 2.60 Å, where Mg had 6 Se at 2.69 to 2.74 Å. At a charge of +1, with one unpaired electron and 34% of the atoms' spin on one Si, it has 6 Se at 2.60 to 2.66 Å, where Mg had 6 Se at 2.69 to 2.74 Å. At a charge of 0, it has 6 Se at 2.73 to 2.77 Å, where Mg had 6 Se at 2.69 to 2.74 Å.", "The charge +1 is stable by only 0.10 eV, which is within this method's error, so it may not be stable at all."]}, "run_times": {"this_property": ["Our DFT code, r²SCAN DFPT permittivity and Born charges with their ground state (28 atoms, 24 k-points, further k-points of its own for the field's response): 80 s on 16 vCPUs (AMD EPYC).", "Our DFT code, RPA@r²SCAN dielectric matrix at one q-point with its ground state (28 atoms, 2 k-points, 2,739 empty bands, 100 eV screening cutoff): 2.8 min on 16 vCPUs (AMD EPYC).", "Our DFT code, DD-RSH-CAM single point (28 atoms, 18 k-points): 2.8 min on 32 vCPUs (AMD EPYC).", "Our DFT code, r²SCAN single point (28 atoms, 18 k-points): 23 s on 4 vCPUs (AMD EPYC).", "Our DFT code, HSE06 single point (28 atoms, 18 k-points): 1.9 min on 32 vCPUs (AMD EPYC).", "Our DFT code, r²SCAN single point with band energies (28 atoms, 32 k-points, bands at 4 k-points): 14 s on 16 vCPUs (AMD EPYC).", "Our DFT code, r²SCAN DFPT Γ-point phonons, permittivity and Born charges with their ground state (28 atoms, 24 k-points, further k-points of its own for the field's response): 3.7 min on 16 vCPUs (AMD EPYC).", "pydefect, finite-size charge corrections, 21 runs: 2 to 3 s each on 4 vCPUs, summing to 53 s.", "Its runs, timed or not, include those on the perfect crystal, and the semilocal search for the defect's structures."]}}